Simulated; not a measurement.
{"formula": "Y6Ru2Ag", "space_group": "Immm", "property": "orbital make-up of the electronic states", "method": {"name": "r²SCAN, with Löwdin's projections of the states", "program": "our DFT code", "known_error": "In our tests on 61 crystals, our DFT code and VASP agreed within 0.05 eV on a centre and 1 point on a share nine times in ten, but another choice of orbitals often changes a share by 10 to 60% of itself, and typically moves a centre by 0.1 eV, or by 0.3 for an early metal's d and 0.7 for a metal's p."}, "notes": ["Our DFT code projects the states on free atoms' orbitals, made orthogonal by Löwdin's method, and our own script averages over energy, so counts and shares are approximate.", "A shell's centre is the mean energy of the middle 80% of its filled states, over all its element's atoms, and its marks are the means around their 10% and 90% points. Its count includes its share of the bonds, so a formally empty shell has one too.", "Energies are from the Fermi level, and states are counted down to −12 eV, or −17 for Y 4d. A shell may have gaps between its marks, so its centre is a mean and needn't be a level. Weight in a distant band can pull a mark far out, and the centre too.", "Densities of states are of both spins, and are converged to about 5%, except beside narrow peaks and in dips. Those at the Fermi level are averaged over about 0.1 eV, so beside a steep edge they take in its tail.", "The rest of the states lies in shells that aren't named, such as most elements' outer s, or in no orbital, as between the atoms. Most metals' empty p shells aren't projected on, so their neighbours' counts and shares take in part of that weight.", "The d shell of Y is wide enough to take in part of the neighbours' states, so its weight in the filled states and at the Fermi level can be too high."], "values": {"filled_shells": {"Y 4d": {"electrons_per_atom": 2.0, "centre_eV": -1.56, "lower_mark_eV": -3.2, "upper_mark_eV": -0.2}, "Ru 4d": {"electrons_per_atom": 7.6, "centre_eV": -2.04, "lower_mark_eV": -3.1, "upper_mark_eV": -0.8}, "Ag 4d": {"electrons_per_atom": 9.7, "centre_eV": -4.99, "lower_mark_eV": -5.3, "upper_mark_eV": -4.7}}, "states_at_the_fermi_level_per_eV_per_atom": 0.86, "mean_states_per_eV_per_atom_in_ranges_from_the_fermi_level": {"−1.5 to 0 eV": 0.83, "−0.3 to 0 eV": 0.84, "0 to 0.3 eV": 1.03, "0 to 1.5 eV": 0.98}, "shares_at_the_fermi_level_percent": {"Y 4d": 70, "Ru 4d": 11, "Ag 4d": 1, "the rest": 19}, "states_at_the_fermi_level_per_eV_per_atom_of_its_element": {"Y 4d": 0.9, "Ru 4d": 0.42, "Ag 4d": 0.066}}, "structure": {"cell": {"a": 9.396, "b": 9.555, "c": 10.28}, "sites": [["Y", "8l", 0, 0.3042, 0.2412], ["Y", "8m", 0.1826, 0, 0.172], ["Y", "8n", 0.2798, 0.3197, 0], ["Ru", "4g", 0, 0.1774, 0], ["Ru", "4i", 0, 0, 0.3773], ["Ag", "2b", 0, 0.5, 0.5], ["Ag", "2d", 0.5, 0, 0.5]], "relaxed_in": "r²SCAN", "starting_structure": "a calculated one from the Alexandria database"}, "ground_state": {"method": "r²SCAN", "program": "our DFT code", "energy_above_hull_meV_per_atom": 39, "magnetic_order": "none"}, "notes_on_the_results": {"notes": ["Within 1.5 eV of the Fermi level the density of states, per eV and atom and averaged over about 0.1 eV, is highest (1.41) at +1.15 eV. Within 1.5 eV of the Fermi level it is lowest (0.60) at +0.75 eV."]}, "run_times": {"this_property": ["Our DFT code, r²SCAN single point with density of states (18 atoms, 6×6×6 k-mesh, 10×10×10 k-mesh for the density of states): 57 s on 16 vCPUs (AMD EPYC)."]}}